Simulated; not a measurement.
{"formula": "BaTcO3", "space_group": "P6_3/mmc", "property": "altermagnetism and spin splitting", "method": {"name": "r²SCAN", "program": "dft", "known_error": "Its classing of a given order agreed with a second analysis for all 137 antiferromagnets in our tests, and r²SCAN overstated the largest splitting by 40% in the one metal that we set against photoemission (Yang et al., arXiv:2405.12575)."}, "notes": ["The remaining notes are on the crystal's structure and ground state.", "r²SCAN can choose the wrong magnetic order, or give one to a crystal that really has none."], "caution": "The crystal's structure or ground state is in some doubt; see the notes after the results.", "structure": {"cell": {"a": 5.773, "c": 14.093}, "sites": [["Ba", "2b", 0, 0, 0.25], ["Ba", "4f", "1/3", "2/3", 0.0921], ["Tc", "2a", 0, 0, 0], ["Tc", "4f", "1/3", "2/3", 0.6583], ["O", "6h", 0.5109, 0.0218, 0.25], ["O", "12k", 0.1654, 0.3308, 0.5807]], "relaxed_in": "r²SCAN", "starting_structure": "a calculated one from the Materials Project"}, "values": {"is_altermagnet": true, "largest_spin_moment_within_a_sphere_μB": 1.46, "wave_type": "g", "mean_splitting_in_the_top_1_eV_of_filled_states_eV": 0.017, "mean_splitting_in_the_bottom_1_eV_of_empty_states_eV": 0.01, "largest_splitting_in_those_filled_states_eV": 0.143, "is_clearly_below_other_sorts_of_order": true, "best_other_order_less_best_altermagnet_meV_per_magnetic_atom": 51}, "ground_state": {"method": "r²SCAN", "program": "dft", "energy_above_hull_meV_per_atom": 0, "magnetic_order": "antiferromagnetic"}, "notes_on_the_results": {"notes": ["In the calculated order, spins are opposed in all of the Tc2–Tc2 pairs at 2.59 Å. An element's sites are numbered as they come in the structure. The real crystal's pattern can be another.", "It is an altermagnet, of g-wave type. No translation or inversion takes one spin's atoms to the other's, but a sixfold screw rotation does. So the two spins' bands are split, with a sign that changes across four surfaces through Γ. Of the orders that were searched, the best that isn't an altermagnet lies 51 meV per Tc higher. That compares the best order of each sort on the structure and k-points of the search's rougher runs, and so leaves out what each gains by relaxing. An order that alternates from cell to cell is no altermagnet. For each of the 3 distinct ways to double the cell, the one that is most like this order was also run, with no atom moved from this order's own relaxed structure. The lowest of those, which alternates across the (001) planes, lies 67 meV per Tc higher. The energy that is given for the best other order counts the lowest of the doubled cells too.", "The splittings leave out spin–orbit coupling, and are between each band and the same band of the other spin at its k-point. A mean splitting is over a mesh of 251 k-points that is skewed to keep off the planes where symmetry allows no splitting. The largest splitting found in the top 1 eV of the filled states is 0.14 eV, between −0.52 and −0.38 eV from the valence top, at a point near k = (0.22, 0.01, 0.31). Bands are paired in order of energy, which understates a splitting where they cross. Here k is in the reciprocal axes of the conventional cell.", "The remaining notes are on the crystal's structure and ground state.", "Without a U, the gap in r²SCAN of a compound with moments on an open d shell can be several times too narrow."]}, "run_times": {"this_property": ["r²SCAN single point with band energies (30 atoms, 147 k-points, bands at 125 k-points, spin-polarised): 61 s on 16 vCPUs (AMD EPYC).", "r²SCAN single point, 4 runs (spin-polarised): from 15 s (30 atoms, 72 k-points) to 43 s (60 atoms, 36 k-points) on 16 vCPUs (AMD EPYC), summing to 2.0 min.", "Together these used 48 vCPU-minutes."]}}